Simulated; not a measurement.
{"subject": "Diffusion of one Ti adatom on bare anatase TiO₂(101)", "series": ["Adatoms on bare anatase TiO₂(101), in which the adatom changes", "Ti adatoms on bare faces of compounds and semiconductors, in which the substrate changes"], "substrate": "The cell has Ti₄₈O₉₆ and one adatom, in 11.33 × 10.25 Å at 90°, and is 28.3 Å high. The slab was cut from the bulk crystal, with 4 corrugated layers, of which the lowest is held. Its back is bare. Its lattice constants are r²SCAN+rVV10's. The clean slab was relaxed in each semilocal method, also from one random shake, which found nothing lower by over 0.02 eV.", "method": {"r²SCAN+rVV10": "Plane-wave PAW in the DFT code, with a cutoff of 570 eV (the middle of a smooth one), 2 × 2 k-points shifted off Γ, Gaussian smearing of 0.01 eV extrapolated to zero, and a dipole correction. Spin is collinear, with a free moment. Each site and saddle is converged to 0.03 eV/Å on DFT's own forces, and each saddle's DFT curvature along its path is negative or nearly zero, unless a doubt says otherwise. Forces had an SCF tolerance of 1e-6 eV an atom, which is looser than the default. Each energy had the default, and the program's search for lower electronic states.", "rev-vdW-DF2": "Converged in the same way in the same cell, with a cutoff of 510 eV. Its points began at r²SCAN+rVV10's, and it had no search of its own for other sites or paths.", "PBEsol": "Converged in the same way in the same cell, with a cutoff of 510 eV. Its points began at r²SCAN+rVV10's, and it had no search of its own for other sites or paths.", "HSE06+D3(BJ)": "Single points on r²SCAN+rVV10's structures, at 510 eV, with the search for lower electronic states. D3 has its published weights, under which its coefficients can jump along a path, so the barriers are HSE06's without it. Only each route's highest saddle was repeated.", "search": "The learned potential PET-MAD-S v1.6.0 and then PET-OMat-S v1.0.0, corrected to this case's 159 r²SCAN+rVV10 points, proposed the structures. From 14 unlike places it found 5 sites and traced 10 paths between sites. Exchange with the surface's atoms isn't covered. Every energy here is DFT's, but which sites a saddle joins, and the stability of each point in other directions, rest on that corrected potential. Its last rounds also let routes stop at minima beneath the surface that lie above the lowest site, and those then count among its sites.", "left_out": "The energies have no zero-point or thermal part, and no spin–orbit coupling. The cell is neutral, and the surface has no defects but those named."}, "known_errors": ["Against 87 measured barriers on flat faces, mostly of metals, r²SCAN+rVV10's median error is 26% (0.08 eV), more often too high than too low, which misses our mark of 20%. Between cases that share an adatom or a substrate and differ by over 0.1 eV, it has the right order in 169 of 186 pairs, with a mean error of 47% of the mean difference. The measurements have errors too, and those of different laboratories sometimes differ severalfold. Only 9 of them aren't on metals (Ge(001), Si(001), TiO2(110), graphene), and there the median error is 31% (0.09 eV), or 26% in PBEsol.", "Against 26 measured adsorption energies of metal atoms, nearly all on metals, r²SCAN+rVV10's median error is 26% (0.53 eV; always guessing the measured median gives 15%), and it binds too strongly in 21. That misses our mark of 10%.", "A harder search from other starts, begun on another potential, was made for 19 random cases of this sort (4 slower ones, on the less symmetric faces above all, had not ended, and may do worse). It changed 1 of 18 barriers by over 0.03 eV (+0.12 eV), and 3 more had a value in only one of the searches. Rearranged structures are only met by chance, and it met one over 0.1 eV below the usual search's lowest in 4 of those cases. In one its lowest site was 0.1 eV (3%) lower.", "Thicker or wider slabs of this sort weren't tried with an adatom."], "meanings": "An adsorption energy is from the clean slab and the free atom, and is negative where the atom binds. A barrier for hopping is the highest saddle on the lowest route that was found from the adatom's lowest site to a copy of it, less that site's energy. A structure counts as rearranged, and not as a site, if an atom of the slab has left its place, or if the adatom lies over 2 Å below where it would touch the slab from above (by covalent radii).", "doubts": ["Some of these results are doubtful; see the notes after them."], "energies_eV": {"barrier for hopping, in the easiest direction": {"r²SCAN+rVV10": 2.024, "rev-vdW-DF2": 1.746, "PBEsol": 1.834, "HSE06": 1.805}, "barrier for hopping, in any other direction": {"r²SCAN+rVV10": 2.229, "rev-vdW-DF2": 1.83, "PBEsol": 1.893, "HSE06": 1.814}, "adsorption energy": {"r²SCAN+rVV10": -5.418, "rev-vdW-DF2": -5.876, "PBEsol": -6.334, "HSE06+D3(BJ)": -4.651}, "adsorption energy in the rearranged structure": {"r²SCAN+rVV10": -6.313}}, "agreement_between_methods": ["The barrier for hopping spans 0.278 eV among these 4 methods, or 15% of their mean size.", "The adsorption energy spans 1.683 eV among these 4 methods, or 30% of their mean size.", "They agree on the sign of each energy that more than one of them gives."], "routes_in_r²SCAN+rVV10": {"barrier for hopping, in the easiest direction": "The route runs along [010]. On the corrected potential the route has 2 moves, of 2.5 and 2.5 Å, and advances by (3.8, 0.0) Å.", "barrier for hopping, in any other direction": "The route runs across [010]. On the corrected potential the route has 2 moves, of 3.5 and 2.5 Å, and advances by (-1.9, -5.1) Å. At its highest saddle it is mostly the surface's atoms that move."}, "sites_and_saddles_in_r²SCAN+rVV10": {"lowest site": {"nearest_neighbours_A": "2 O at 1.90, 1 O at 1.94, 1 O at 1.96, 2 Ti at 2.87, 2 Ti at 3.01", "height_over_the_clean_slab's_outermost_atom_A": 0.31, "most_displaced_atom_of_the_slab": "O, by 0.44 Å", "adatom's_Bader_charge_e": 1.85, "adatom's_Hirshfeld_moment_muB": 0.94, "highest_filled_and_lowest_empty_level_at_the_sampled_k_points_from_the_vacuum_eV": {"HSE06+D3(BJ)": [-3.78, -3.49]}, "atoms_around_the_adatom_A": "Ti 0.00 0.00 0.00; O 1.89 -0.06 -0.17; O -1.89 -0.06 -0.17; O 0.00 1.42 -1.32; O 0.00 -1.82 -0.73; Ti 2.01 -1.63 -1.23; Ti -2.01 -1.63 -1.22; Ti 1.98 1.28 -1.88; Ti -1.98 1.28 -1.88; O 1.93 -0.61 -2.67; O -1.94 -0.61 -2.67; O 1.89 3.03 -0.99; O -1.89 3.03 -0.99; Ti 0.00 3.55 -1.14"}, "saddle of the hop in the easiest direction": {"energy_over_the_lowest_site_eV": 2.024, "nearest_neighbours_A": "1 O at 1.84, 1 O at 1.87, 1 O at 2.01, 1 Ti at 2.34", "height_over_the_clean_slab's_outermost_atom_A": 0.48, "most_displaced_atom_of_the_slab": "O, by 0.60 Å", "adatom's_Bader_charge_e": 1.69, "adatom's_Hirshfeld_moment_muB": -0.01, "highest_filled_and_lowest_empty_level_at_the_sampled_k_points_from_the_vacuum_eV": {"r²SCAN+rVV10": [-3.84, -3.67], "HSE06+D3(BJ)": [-3.65, -3.33]}, "adatom's_rough_share_of_the_motion_along_the_path": 0.57, "atoms_around_the_adatom_A": "Ti 0.00 0.00 0.00; O -0.27 -1.79 -0.33; O -0.21 1.76 -0.59; O 1.44 0.01 -1.41; Ti -0.26 -0.62 -2.24; O -1.91 0.03 -1.51; Ti 1.71 2.09 -1.29; Ti -2.13 2.06 -1.26; Ti -0.23 -3.34 -1.37; O -0.24 -2.37 -2.91; O 3.55 -1.56 -0.42; O -0.20 0.04 -3.98; O 3.54 1.47 -1.18; Ti 3.62 -0.37 -1.86; O 1.84 3.65 -0.47; O 1.67 -3.68 -1.15"}, "saddle of the hop in another direction": {"energy_over_the_lowest_site_eV": 2.229, "nearest_neighbours_A": "1 O at 1.76, 1 O at 1.86, 1 O at 1.93, 1 Ti at 2.53", "height_over_the_clean_slab's_outermost_atom_A": 0.7, "most_displaced_atom_of_the_slab": "O, by 1.70 Å, with its neighbours 1 Ti at 1.76, 1 Ti at 1.88 Å", "adatom's_Bader_charge_e": 1.77, "adatom's_Hirshfeld_moment_muB": 0.35, "highest_filled_and_lowest_empty_level_at_the_sampled_k_points_from_the_vacuum_eV": {"r²SCAN+rVV10": [-4.17, -4.02], "HSE06+D3(BJ)": [-3.93, -3.59]}, "adatom's_rough_share_of_the_motion_along_the_path": 0.04, "atoms_around_the_adatom_A": "Ti 0.00 0.00 0.00; O -1.31 1.17 0.06; O -0.47 -1.72 -0.53; O 1.03 0.23 -1.61; Ti -0.57 -0.69 -2.37; Ti 1.85 1.94 -1.59; O -2.25 -0.01 -2.20; O 1.33 2.86 -0.32; Ti -2.47 1.93 -1.22; Ti -0.47 -3.36 -1.50; O 3.33 -1.65 -0.71; O -0.47 -2.46 -3.08; O 3.57 1.22 -1.33; O -0.28 -0.11 -4.19"}, "other site 1": {"energy_over_the_lowest_site_eV": 1.992, "nearest_neighbours_A": "1 O at 1.85, 1 O at 1.88, 2 O at 2.13, 1 Ti at 2.32", "height_over_the_clean_slab's_outermost_atom_A": 0.44, "most_displaced_atom_of_the_slab": "O, by 0.66 Å", "adatom's_Bader_charge_e": 1.72, "adatom's_Hirshfeld_moment_muB": 0.01, "highest_filled_and_lowest_empty_level_at_the_sampled_k_points_from_the_vacuum_eV": {"r²SCAN+rVV10": [-3.86, -3.7]}, "atoms_around_the_adatom_A": "Ti 0.00 0.00 0.00; O 0.00 -1.82 -0.28; O 0.00 1.80 -0.54; O -1.63 0.01 -1.38; O 1.63 0.01 -1.38; Ti 0.00 -0.65 -2.23; Ti -1.91 2.06 -1.22; Ti 1.91 2.06 -1.22; Ti 0.00 -3.36 -1.32; O 0.00 -2.41 -2.87; O 0.00 0.01 -3.95; O -3.75 -1.59 -0.38; O 3.75 -1.59 -0.38; O -3.75 1.44 -1.13; O 3.76 1.44 -1.13"}, "rearranged structure": {"energy_over_the_lowest_site_eV": -0.894, "place": "beneath the surface", "nearest_neighbours_A": "2 O at 1.93, 1 O at 1.94, 2 O at 1.98, 2 Ti at 2.74, 2 Ti at 2.88, 2 Ti at 2.95", "height_over_the_clean_slab's_outermost_atom_A": -3.45, "most_displaced_atom_of_the_slab": "O, by 0.27 Å", "adatom's_Bader_charge_e": 1.98, "adatom's_Hirshfeld_moment_muB": 0.58, "cell's_moment_muB": 2.0, "atoms_around_the_adatom_A": "Ti 0.00 0.00 0.00; O 0.00 0.03 1.93; O 0.00 1.41 -1.32; O 0.00 -1.76 -0.81; O 1.97 0.18 0.07; O -1.97 0.18 0.07; Ti 1.99 -1.68 -0.88; Ti -1.99 -1.68 -0.88; Ti 2.00 1.27 -1.64; Ti -2.00 1.27 -1.64; Ti 1.99 -0.33 2.15; Ti -1.99 -0.33 2.15; O 1.92 -2.12 1.11; O -1.92 -2.12 1.11; O 1.93 -0.56 -2.38; O -1.93 -0.56 -2.38; O 0.00 2.91 1.14; Ti 0.00 2.08 2.73; Ti 0.00 3.52 -0.77; O 1.86 3.08 -0.93; O -1.86 3.08 -0.93; O 1.86 1.49 2.91; O -1.86 1.49 2.91"}}, "clean_surface": {"band_edges_on_a_Γ_centred_2x2_mesh_from_the_vacuum_eV": {"r²SCAN+rVV10": [-7.74, -4.99], "HSE06+D3(BJ)": [-8.47, -4.58]}, "the_same_at_the_k_points_of_the_adatom's_runs,_which_can_miss_the_edges": {"r²SCAN+rVV10": [-7.77, -4.86], "HSE06+D3(BJ)": [-8.5, -4.44]}}, "free_atom": {"moment_muB": {"r²SCAN+rVV10": 4.0, "rev-vdW-DF2": 3.5, "PBEsol": 4.0, "HSE06+D3(BJ)": 2.0}, "note": "Each is that method's lowest state, while the real atom has 2 unpaired electrons (by ASE's table)."}, "notes_on_the_results": {"doubts": ["The search in r²SCAN+rVV10 ended with a site or path that DFT hadn't converged and that might change a barrier.", "In r²SCAN+rVV10 the routes are those of an earlier round of the search. The last round's corrected potential lost one of them, or put its site or top at a point that DFT hadn't converged, within 0.1 eV.", "The search met a structure in which the atom has gone beneath the surface, or displaced or reacted with its atoms, and which is 0.89 eV lower in r²SCAN+rVV10. So any barriers are those of a metastable adatom, and the barrier to that structure, which wasn't calculated, may be lower.", "In r²SCAN+rVV10 a path between sites that is lower than the hop leads down into a rearranged structure, on the corrected potential. It wasn't counted as a hop, so the atom may well sink or react before it hops, and no rates are given.", "For the saddle of the hop in the easiest direction and other site 1, the program warned in r²SCAN+rVV10 that it couldn't confirm the electronic state as the lowest.", "For the lowest site, the program warned in HSE06+D3(BJ) of changed filling.", "For the lowest site, saddle of the hop in the easiest direction and saddle of the hop in another direction, the program warned in HSE06+D3(BJ) that the gap may close between the k-points.", "In rev-vdW-DF2 the spin differs between a site and its saddle. The barrier assumes that it changes freely, and a crossing of the two states elsewhere on the path could lie higher."]}, "run_times": ["r²SCAN+rVV10 relaxation of a clean slab (144 atoms): 575 s on 16 vCPUs (Intel Xeon).", "search for sites and paths on the learned potential PET-MAD-S v1.6.0 (145 atoms): 1,225 s on 16 vCPUs (AMD EPYC).", "r²SCAN+rVV10 single points that steer the search in the DFT code, 17 runs (145 atoms): 278 to 2,279 s each on 16 vCPUs (AMD EPYC, AMD EPYC 9755, Intel Xeon, Intel Xeon 6975P-C, Intel Xeon Platinum 8488C).", "search for sites and paths on the learned potential PET-OMat-S v1.0.0, corrected to the DFT points so far, 19 runs (145 atoms): 677 to 8,182 s each on 16 vCPUs (AMD EPYC, Intel Xeon).", "r²SCAN+rVV10 points that settle a minimum, and its search for lower states, in the DFT code, 5 runs (145 atoms): 1,236 to 3,190 s each on 16 vCPUs (AMD EPYC, Intel Xeon).", "r²SCAN+rVV10 points that settle a saddle, and its search for lower states, in the DFT code, 9 runs (145 atoms): 2,174 to 4,040 s each on 16 vCPUs (AMD EPYC, Intel Xeon, Intel Xeon 6975P-C).", "r²SCAN+rVV10 single points that steer the search in the DFT code, 5 runs (145 atoms): 19 to 34 s each on one H100.", "r²SCAN+rVV10 points that settle a saddle, and its search for lower states, in the DFT code, 10 runs (145 atoms): 72 to 174 s each on one H100.", "r²SCAN+rVV10 single point of a clean slab, with the search for lower states, in the DFT code (144 atoms): 631 s on 16 vCPUs (Intel Xeon).", "r²SCAN+rVV10 states of a free atom in the DFT code (1 atoms): 54 s on 8 vCPUs (AMD EPYC).", "r²SCAN+rVV10 single point of a clean slab, for its band edges, in the DFT code (144 atoms): 10 s on one H200.", "r²SCAN+rVV10 single points for the adatom's vibrations in the DFT code (145 atoms): 1,269 s on 16 vCPUs (AMD EPYC 9755).", "r²SCAN+rVV10 single points for the adatom's vibrations in the DFT code (145 atoms): 77 s on one H100.", "rev-vdW-DF2 relaxation of a clean slab, 2 runs (144 atoms): 95 to 493 s each on 16 vCPUs (AMD EPYC 9755, Intel Xeon).", "rev-vdW-DF2 single point of a clean slab, with the search for lower states, in the DFT code (144 atoms): 409 s on 16 vCPUs (Intel Xeon).", "rev-vdW-DF2 states of a free atom in the DFT code (1 atoms): 124 s on 8 vCPUs (AMD EPYC).", "rev-vdW-DF2 points that settle a minimum, and its search for lower states, in the DFT code (145 atoms): 647 s on 16 vCPUs (AMD EPYC).", "rev-vdW-DF2 points that settle a saddle, and its search for lower states, in the DFT code, 2 runs (145 atoms): 62 to 69 s each on one H100.", "PBEsol relaxation of a clean slab, 2 runs (144 atoms): 51 to 389 s each on 16 vCPUs (AMD EPYC 9755).", "PBEsol single point of a clean slab, with the search for lower states, in the DFT code (144 atoms): 182 s on 16 vCPUs (Intel Xeon 6975P-C).", "PBEsol states of a free atom in the DFT code (1 atoms): 69 s on 8 vCPUs (AMD EPYC).", "PBEsol points that settle a minimum, and its search for lower states, in the DFT code (145 atoms): 459 s on 16 vCPUs (AMD EPYC).", "PBEsol points that settle a saddle, and its search for lower states, in the DFT code, 2 runs (145 atoms): 48 to 50 s each on one H100.", "HSE06+D3(BJ) single point of a clean slab, with the search for lower states, in the DFT code (144 atoms): 79 s on one H100.", "HSE06+D3(BJ) states of a free atom in the DFT code (1 atoms): 41 s on 8 vCPUs (AMD EPYC).", "HSE06+D3(BJ) single point of a clean slab, for its band edges, in the DFT code (144 atoms): 15 s on one H100.", "HSE06+D3(BJ) single points, with the search for lower states, in the DFT code (145 atoms): 488 s on one H100."]}